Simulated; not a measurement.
{"formula": "HfPd6Cu", "space_group": "P4/mmm", "property": "Bader charges", "method": {"name": "r²SCAN, with Bader's analysis of the density", "program": "our DFT code", "known_error": "In our tests on over 100 crystals, our DFT code's and VASP's mean charges of an element differed by 0.01 e in the median, and by about 0.3 e at most, in perchlorates, where our DFT code's match a calculation with all the electrons."}, "notes": ["A Bader charge is not an oxidation state: in a salt it's usually smaller, and in an alloy it also counts how the atoms share the space.", "Our own script averages the atoms' charges, and gives any maximum of the density on a bond between two like atoms of a non-metal or metalloid to those atoms.", "Electrons between the atoms, as in an electride, count as an atom's unless the density has a maximum there.", "The values leave out spin–orbit coupling."], "structure": {"cell": {"a": 5.553, "c": 3.903}, "sites": [["Hf", "1a", 0, 0, 0], ["Pd", "2f", 0, 0.5, 0], ["Pd", "4k", 0.2535, 0.2535, 0.5], ["Cu", "1c", 0.5, 0.5, 0]], "relaxed_in": "r²SCAN", "starting_structure": "a calculated one from the Alexandria database"}, "values": {"mean_charges_e": {"Hf": 1.88, "Pd": -0.36, "Cu": 0.28}, "mean_basin_volumes_Å3": {"Hf": 12.1, "Pd": 16.1, "Cu": 11.8}}, "ground_state": {"method": "r²SCAN", "program": "our DFT code", "energy_above_hull_meV_per_atom": 26, "magnetic_order": "none"}, "run_times": {"this_property": ["Our DFT code, r²SCAN single point with Bader charges (8 atoms, 784 k-points): 33 s on 4 vCPUs (AMD EPYC)."]}}